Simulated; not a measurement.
{"formula": "MgNiSnO(PO4)2", "space_group": "Pnma", "property": "orbital make-up of the electronic states", "method": {"name": "r²SCAN+U (U = 2.4 eV on Ni), with Löwdin's projections of the states", "program": "our DFT code", "known_error": "In our tests on eleven compounds of Cr to Ni, VASP's U, which acts on other orbitals than our DFT code's, gave the d states 1 to 9 points more of the valence edge, in one made the lowest empty state another band's, and moved the d states' centre up by up to 0.4 eV and the anion's p down by up to 0.6 in the five where those were compared, while another choice of orbitals often changes a share by 10 to 60% of itself."}, "notes": ["Our DFT code projects the states on free atoms' orbitals, made orthogonal by Löwdin's method, and our own script averages over energy, so counts and shares are approximate.", "A shell's centre is the mean energy of the middle 80% of its filled states, over all its element's atoms, and its marks are the means around their 10% and 90% points. Its count includes its share of the bonds, so a formally empty shell has one too.", "What a shell has below the lowest energy that is counted, as in the 2s bands of N, O and F, is left out, so its count can be short.", "Energies are from the valence-band top, and states are counted down to −12 eV, or −17 for Sn 5s. A shell may have gaps between its marks, so its centre is a mean and needn't be a level. Weight in a distant band can pull a mark far out, and the centre too.", "The U lowers the filled states of the shell that it acts on and raises the empty ones, so these figures depend on its size.", "The shares of the highest filled and the lowest empty state are means over any states that are degenerate with them. Those within 0.3 eV can differ, since a flatter band nearby can outweigh that state.", "These states are calculated without spin–orbit coupling, which would split Sn 5p.", "The remaining notes are on the crystal's structure and ground state.", "In our tests on oxides of divalent Mn or Ni, the gap in r²SCAN with a U was mostly too narrow, by up to 1.8 eV.", "r²SCAN+U can choose the wrong magnetic order, or give one to a crystal that really has none."], "caution": "Some of these results are doubtful; see the notes after them.", "values": {"filled_shells": {"Ni 3d": {"electrons_per_atom": 8.2, "centre_eV": -2.43, "lower_mark_eV": -5.1, "upper_mark_eV": -0.9}, "Sn 5s": {"electrons_per_atom": 0.6, "centre_eV": -8.11, "lower_mark_eV": -10.2, "upper_mark_eV": -4.0}, "Sn 5p": {"electrons_per_atom": 0.9, "centre_eV": -5.75, "lower_mark_eV": -8.8, "upper_mark_eV": -2.8}, "P 3p": {"electrons_per_atom": 1.0, "centre_eV": -5.9, "lower_mark_eV": -7.3, "upper_mark_eV": -3.4}, "O 2p": {"electrons_per_atom": 5.1, "centre_eV": -3.55, "lower_mark_eV": -7.2, "upper_mark_eV": -1.2}}, "shares_within_0.3_eV_of_the_valence_band_top_percent": {"O 2p": 69, "Ni 3d": 26, "Sn 5p": 1, "P 3p": 1, "the rest": 3}, "shares_within_0.3_eV_of_the_conduction_band_bottom_percent": {"Sn 5s": 33, "O 2p": 12, "Ni 3d": 5, "Sn 5p": 2, "P 3p": 1, "the rest": 47}, "shares_of_the_highest_filled_state_percent": {"O 2p": 71, "Ni 3d": 26, "the rest": 3}, "shares_of_the_lowest_empty_state_percent": {"Sn 5s": 33, "O 2p": 10, "Ni 3d": 4, "Sn 5p": 1, "P 3p": 1, "the rest": 51}, "other_spins_edge_below_the_valence_band_top_eV": 0.64, "other_spins_edge_above_the_conduction_band_bottom_eV": 0.01, "top_and_bottom_have_opposite_spins": true}, "structure": {"cell": {"a": 14.292, "b": 6.359, "c": 7.527}, "sites": [["Mg", "4c", 0.1855, 0.25, 0.0371], ["Ni", "4a", 0, 0, 0], ["Sn", "4c", 0.1183, 0.25, 0.6412], ["P", "4c", 0.3102, 0.25, 0.6257], ["P", "4c", 0.428, 0.25, 0.145], ["O", "4c", 0.0654, 0.25, 0.8822], ["O", "4c", 0.2339, 0.25, 0.4767], ["O", "4c", 0.2503, 0.25, 0.7989], ["O", "4c", 0.4769, 0.25, 0.3247], ["O", "4c", 0.4989, 0.25, 0.9935], ["O", "8d", 0.133, 0.5454, 0.1138], ["O", "8d", 0.1392, 0.5636, 0.6248]], "relaxed_in": "r²SCAN+U (U = 2.4 eV on Ni)", "starting_structure": "a calculated one from the Materials Project"}, "ground_state": {"method": "r²SCAN+U", "program": "our DFT code", "energy_above_hull_meV_per_atom": 73, "magnetic_order": "ferromagnetic", "kind_of_order_is_decided_in_this_method": false}, "notes_on_the_results": {"notes": ["The rest of the states lies in shells that aren't named, such as most elements' outer s, or in no orbital, as between the atoms. At the conduction-band bottom it is so large that the named shells are a poor description. Most metals' empty p shells aren't projected on, so their neighbours' counts and shares take in part of that weight.", "The remaining notes are on the crystal's structure and ground state.", "The magnetic order is undecided, since the lowest states are too close to rank with confidence."]}, "run_times": {"this_property": ["Our DFT code, r²SCAN+U single point with density of states (56 atoms, 48 k-points, 288-point k-mesh for the density of states, spin-polarised): 9.5 min on 16 vCPUs (Intel Xeon)."]}}